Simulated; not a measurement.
{"formula": "KLiAgI3", "space_group": "P2_1/m", "property": "relaxed structure and formation energy", "method": {"name": "r²SCAN+rVV10", "program": "our DFT code"}, "notes": ["A learned potential took the relaxation's first steps, and DFT finished it. No distortion of lower symmetry was looked for, except any that an order of spins or orbitals brings, so the crystal may be unstable against one.", "The values with spin–orbit coupling rest on a further run, with no atom moved. All the others leave it out. In our tests on six compounds, our DFT code and VASP differed by 0.01 eV per atom on average in the coupling's effect on the formation energy.", "The hull is built from a list of measured and predicted phases of these elements, in the same method. Most of those were relaxed by a learned potential and then loosely by DFT, which in a few left the potential's cell as it was.", "In our tests the cohesive energies of 22 transition metals missed by 0.4 eV per atom on average, and a compound carries its elements' errors in proportion.", "A label such as I1 counts that element's sites, in the structure's order.", "The formation energy is relative to bcc K, bcc Li, fcc Ag and solid I₂.", "Our list of phases has no other structure of this formula, so none was compared.", "r²SCAN+rVV10 puts Cu's and Ag's filled d levels too high, so such a compound's gap is typically 1 to 2 eV too narrow, and can close.", "With spin–orbit coupling a gap in r²SCAN+rVV10 is usually too narrow, so it needn't be nearer the real one than the gap without."], "values": {"formation_energy_eV_per_atom": -1.077, "energy_above_hull_meV_per_atom": 34, "cohesive_energy_eV_per_atom": 2.76, "band_gap_eV": 3.08, "gap_is_direct": true, "least_direct_gap_eV": 3.08, "density_g_per_cm3": 4.36, "volume_Å3_per_atom": 33.92, "magnetic_order": "none", "formation_energy_with_spin_orbit_eV_per_atom": -1.062, "band_gap_with_spin_orbit_eV": 2.95, "least_direct_gap_with_spin_orbit_eV": 2.98, "dimensions_of_bonding": 3, "is_polar": false, "nearest_neighbours_Å": {"Li–I": 2.74, "Ag–I": 2.86, "K–I": 3.49}, "neighbours": {"K": "7 I at 3.49 to 3.58 Å", "Li": "4 I (3 at 2.74 and 1 at 2.86 Å) [LiI₄, with angles of 100, 101, 106 and 122°]", "Ag": "5 I (1 at 2.86, 2 at 3.01 and 2 at 3.14 Å) and 2 Ag at 3.19 Å", "I1": "1 Li at 2.74 Å, 2 Ag at 3.14 Å and 3 K (2 at 3.54 and 1 at 3.55 Å)", "I2": "3 Ag (1 at 2.86 and 2 at 3.01 Å) and 2 K at 3.49 Å", "I3": "3 Li (2 at 2.74 and 1 at 2.86 Å) and 2 K at 3.58 Å"}, "shortest_distances_of_other_pairs_Å": {"Li–Li": 3.55}, "lowest_mixture_of_other_formulas": [{"formula": "K2AgI3", "space_group": "Pnma", "share_of_atoms": 0.5, "formation_energy_eV_per_atom": -1.221, "structure_is_from": "the Materials Project"}, {"formula": "LiI", "space_group": "Fm-3m", "share_of_atoms": 0.333, "formation_energy_eV_per_atom": -1.365, "structure_is_from": "the Materials Project"}, {"formula": "AgI", "space_group": "P6_3mc", "share_of_atoms": 0.167, "formation_energy_eV_per_atom": -0.269, "structure_is_from": "the Materials Project"}], "energy_above_that_mixture_meV_per_atom": 34}, "structure": {"cell": {"a": 9.176, "b": 4.379, "c": 10.553, "beta": 106.26}, "sites": [["K", "2e", 0.1837, 0.25, 0.2258], ["Li", "2e", 0.1178, 0.25, 0.6175], ["Ag", "2e", 0.6151, 0.25, 0.0819], ["I", "2e", 0.1302, 0.25, 0.8798], ["I", "2e", 0.5289, 0.25, 0.7994], ["I", "2e", 0.7968, 0.25, 0.5012]], "relaxed_in": "r²SCAN+rVV10", "before_relaxation": {"source": "a calculated one from the Alexandria database", "space_group": "P2_1/m", "cell": {"a": 9.486, "b": 4.458, "c": 10.775, "beta": 103.69}, "sites": [["K", "2e", 0.1966, 0.25, 0.2215], ["Li", "2e", 0.1047, 0.25, 0.6081], ["Ag", "2e", 0.6532, 0.25, 0.0979], ["I", "2e", 0.1176, 0.25, 0.867], ["I", "2e", 0.5302, 0.25, 0.823], ["I", "2e", 0.8013, 0.25, 0.5024]]}}, "notes_on_the_results": {"notes": ["Through its 4 I, Li shares edges with 2 Li, and corners with 2 Li (Li–I–Li 106°) and 2 Ag. Through its 5 I, Ag shares edges with 4 Ag, and corners with 2 Li. That count leaves out K.", "No moments survive from a start with parallel spins.", "The band gap is direct, at Γ. The valence bands are as high at the zone-boundary point k = (0.5, 0, −0.5), to within 0.01 eV. Here k is in the reciprocal axes of the conventional cell."], "on_the_method": {"known_error": "On compounds with a large volume per atom in our tests, it missed measured formation enthalpies by 0.06 eV per atom and volumes by 1.7% on average. Its competing phases and elements may have used any of our builds. Put on one zero, their energies agreed within 0.13 meV per atom in nine of ten, but about one magnetic run in fifty ended in another state."}}, "run_times": {"relaxation_and_ground_state": ["The learned potential PET-MAD, first guess at the structure, which DFT may not use (12 atoms): 14 s on 4 vCPUs (AMD EPYC).", "Our DFT code, r²SCAN+rVV10 single point, 2 runs (12 atoms): 10 s (18 k-points) and 41 s (30 k-points, spin-polarised) on 4 vCPUs (Intel Xeon).", "Our DFT code, r²SCAN+rVV10 single point (12 atoms, 100 k-points): 9 s on 16 vCPUs (Intel Xeon).", "Our DFT code, r²SCAN+rVV10 relaxation (12 atoms, 30 k-points, 10 steps): 25 s on 16 vCPUs (Intel Xeon).", "Our DFT code, r²SCAN+rVV10 single point with band energies (12 atoms, 24 k-points, bands at 71 k-points): 13 s on 16 vCPUs (Intel Xeon).", "Our DFT code, r²SCAN+rVV10 single point with band energies (12 atoms, 24 k-points, bands at 15 k-points): 23 s on 4 vCPUs (Intel Xeon).", "Our DFT code, r²SCAN+rVV10+SOC single point with band energies, 2 runs (12 atoms, 18 k-points): 29 s (bands at 13 k-points) and 34 s (with a search for the band edges over many further k-points) on 16 vCPUs (Intel Xeon).", "Together these used 35 vCPU-minutes."]}}